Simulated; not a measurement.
{"material": "amorphous SiO₂/largely crystalline HfO₂ with an oxide layer of 75% Eu and 25% Ga", "family": "dipole layers between amorphous silica and largely crystalline hafnia", "design": {"dopant": "Ga", "codopant": "Eu", "share": 75}, "added_cations_1e14_per_cm2": {"Eu": 5.44, "Ga": 1.81}, "method": "Learned potentials made this structure. NEP89 quenched the two films, and PET-MAD relaxed them, and then, with every mass set to 25 u, melted the middle of the stack at 5000 K, held it at 3200 K for 4.5 ps, cooled it to 1400 K in 9 ps and then to 100 K, and relaxed it. r²SCAN in VASP at 420 eV (PAW, Γ point, dipole correction) then relaxed it for up to 12 steps, towards 0.12 eV/Å. Atoms tagged 0 stayed where the potentials put them, and those tagged 2 moved as one body. A threshold shift is the vacuum step of a blank, which is the same stack with a layer of HfO₂, less this stack's. The learned potential is poor for open 4f shells, so it melted Y in place of Eu, and only the DFT relaxation tells the two apart. There Eu is trivalent, with its 4f electrons held in the core, so their levels are left out of the gap. Our DFT code has no PAW file of Eu, Gd or Yb with 4f in the core, so VASP calculated these cells. The undoped ones are our DFT code's.", "check_against_measurements": "This method missed its check: for six elements, differences between mean shifts were 0.32 V off, where 0.25 was allowed and predicting no change gives 0.44. That supports a large change's direction, and not its size. The other quantities are unchecked. No measured shift was compared for Eu. No measured shift was compared for Ga.", "limits": "There is no silicon channel, gate metal or fixed charge, and the layer was put at the interface by hand. The potentials have no explicit long-range electrostatics. PET-MAD's energies favour large dipoles more than r²SCAN's do, so it probably exaggerates differences between layers. The slab's free faces can set its gap. The melt's height is fixed by an assumed volume for each oxide, which the added thickness mostly repeats.", "note": "This is one small glass. Its step scatters from glass to glass by 0.6 to 1.2 V, depending on the layer, so only the mean of many is a prediction. A state's shares are of its weight inside VASP's PAW spheres, and another division would give other shares.", "zero_of_the_shifts": "The blank only adds HfO₂ to HfO₂, which should shift nothing, yet its vacuum step lies 0.26 ± 0.05 V from that of the stack with no layer, for an unknown cause. So the zero of these shifts is unsure by about that much, and those from the blank were mostly more negative than the measured ones.", "threshold_shift_of_all_cells_V": {"mean": -0.338, "standard_error": 0.074, "cells": 128, "mean_from_the_stack_with_no_layer": -0.073}, "r2SCAN": {"vacuum_step_hafnia_less_silica_eV": -1.138, "slab_gap_eV": 4.084, "highest_filled_state_shares": {"O": 0.95, "Si": 0.0, "Hf": 0.05, "Ga": 0.0, "Eu": 0.0}, "lowest_empty_state_shares": {"O": 0.42, "Si": 0.08, "Hf": 0.05, "Ga": 0.42, "Eu": 0.03}, "threshold_shift_V": -0.406, "largest_force_left_eV_per_angstrom": 0.133, "dopants": {"Eu": {"effective_coordination_number": 5.23, "oxygen_bond_angstrom": 2.286, "share_of_its_oxygens_on_Si": 0.3, "share_of_its_oxygens_on_Hf": 0.7}, "Ga": {"effective_coordination_number": 3.68, "oxygen_bond_angstrom": 1.848, "share_of_its_oxygens_on_Si": 0.75, "share_of_its_oxygens_on_Hf": 0.25}}, "Si_O_Si_bridges": 41, "oxygens_on_one_Si": 14, "O_O_bonds": 0}, "structure_from_the_learned_potentials": {"cell_angstrom": [10.5, 10.5, 29.0], "elements": "O Si Si Si O O O Si O O O O O O O Si O O Si Si O O Si O O Si O O Si O Si O Si O Si O O O Si O O O O O Si Si O O O Si O O O O Si O O Si O O O O O Si O Si O Si Si Si O O O O O Hf O Hf O O Hf Hf Hf Hf Hf O O O Hf O O O O Hf O Hf O O O O O O O O O O O O O Hf O Hf Hf O Hf Hf O O O O Hf Hf O O O Hf O O Hf O Hf Hf Hf O O O Hf O O O O Hf O O O O O O O O O O Ga Eu Ga O O Eu Eu Eu Eu Eu O O", "tags": "11101010011010101100010010001110100001111110111101101010100001010011101011112111111121212122222122121222122212212221111121112221112222112212212111111111111111111111", "positions_angstrom": [[0.325, 7.13, 10.986], [7.304, 9.273, 10.356], [3.411, 5.884, 11.801], [6.634, 8.382, 7.403], [5.676, 1.386, 12.181], [3.826, 2.789, 8.718], [7.572, 0.349, 10.773], [9.465, 2.589, 8.171], [0.504, 2.255, 7.707], [6.655, 6.626, 13.803], [8.884, 5.641, 10.185], [0.215, 10.23, 7.664], [6.171, 8.696, 11.376], [9.564, 5.928, 5.983], [3.908, 10.064, 11.419], [0.152, 10.073, 6.029], [2.464, 0.678, 16.024], [7.761, 3.275, 11.133], [8.408, 1.641, 5.734], [4.251, 2.934, 7.178], [5.741, 6.997, 7.405], [4.416, 8.559, 13.443], [5.97, 5.375, 7.326], [7.142, 5.053, 6.262], [6.387, 5.495, 11.424], [5.689, 0.572, 5.996], [8.088, 7.968, 6.86], [10.138, 7.206, 8.294], [3.492, 1.644, 15.163], [3.352, 4.74, 10.651], [6.626, 4.32, 10.328], [8.391, 1.663, 7.369], [3.89, 3.238, 10.264], [6.766, 9.087, 8.845], [2.854, 0.858, 6.042], [1.548, 0.157, 5.37], [4.211, 0.313, 5.326], [1.299, 1.047, 9.873], [9.597, 7.091, 9.88], [6.56, 3.959, 13.658], [5.469, 3.237, 10.501], [9.88, 9.741, 15.17], [0.421, 3.4, 11.24], [4.683, 4.481, 6.879], [0.525, 6.683, 12.535], [4.608, 8.656, 11.852], [2.944, 5.04, 17.261], [9.439, 2.075, 9.699], [3.076, 2.492, 6.117], [7.235, 1.581, 11.821], [8.653, 8.349, 10.346], [6.43, 4.784, 8.762], [9.915, 5.511, 12.964], [9.149, 4.119, 7.774], [6.093, 5.328, 13.039], [2.651, 0.53, 7.652], [3.905, 7.306, 11.209], [9.586, 7.378, 6.76], [9.504, 0.503, 5.335], [8.792, 3.213, 5.335], [6.974, 1.133, 5.145], [3.312, 2.158, 11.322], [6.045, 9.573, 6.49], [4.109, 1.005, 12.157], [5.433, 1.809, 7.033], [8.686, 4.574, 6.28], [10.469, 0.951, 12.071], [0.073, 8.265, 15.186], [0.188, 1.84, 10.782], [1.196, 0.878, 8.286], [1.382, 8.217, 16.173], [10.424, 8.464, 5.863], [8.41, 2.618, 20.189], [3.126, 2.512, 18.249], [1.385, 2.61, 20.227], [8.501, 6.226, 17.743], [10.218, 1.3, 22.04], [3.05, 3.855, 19.7], [5.018, 8.052, 20.138], [3.921, 10.059, 18.255], [3.123, 8.824, 19.674], [10.262, 3.922, 19.64], [10.333, 8.863, 19.666], [6.79, 8.849, 19.643], [6.718, 5.08, 23.428], [1.498, 7.753, 20.263], [4.97, 9.032, 23.792], [5.02, 2.664, 20.185], [4.97, 7.664, 22.322], [2.873, 3.116, 14.9], [3.214, 3.829, 21.842], [6.718, 6.547, 22.034], [10.222, 3.829, 21.845], [10.218, 5.078, 23.431], [3.216, 1.3, 22.037], [9.859, 5.003, 15.217], [4.965, 3.782, 23.793], [1.471, 9.028, 23.794], [6.593, 5.686, 18.283], [10.217, 6.548, 22.038], [6.772, 0.192, 18.956], [1.47, 3.781, 23.805], [1.467, 0.971, 23.855], [8.468, 0.974, 23.854], [3.184, 7.503, 18.088], [8.464, 6.226, 23.852], [6.725, 3.827, 21.845], [4.969, 0.972, 23.847], [8.05, 5.018, 16.12], [4.969, 2.413, 22.321], [6.726, 9.076, 21.839], [8.384, 1.499, 18.414], [1.467, 7.663, 22.319], [1.467, 6.225, 23.852], [8.469, 7.665, 22.32], [3.292, 4.997, 15.177], [6.78, 2.912, 18.092], [7.41, 8.045, 17.893], [4.929, 1.714, 15.939], [1.423, 5.094, 19.354], [10.218, 10.325, 23.425], [1.343, 6.339, 17.488], [9.418, 10.241, 18.43], [8.601, 5.101, 19.509], [3.22, 6.549, 22.038], [6.72, 10.328, 23.424], [10.22, 9.077, 21.838], [8.499, 8.07, 20.279], [6.625, 4.142, 19.689], [10.233, 7.4, 18.331], [1.467, 2.416, 22.329], [8.47, 2.417, 22.326], [3.217, 10.324, 23.424], [8.473, 3.783, 23.803], [5.097, 4.636, 16.121], [4.367, 5.394, 13.107], [3.217, 5.077, 23.429], [6.722, 1.299, 22.034], [7.984, 1.218, 16.429], [4.97, 6.225, 23.855], [8.472, 9.031, 23.795], [4.724, 5.991, 17.618], [3.217, 9.076, 21.837], [4.63, 5.093, 19.489], [3.59, 0.935, 13.687], [10.261, 5.057, 17.323], [5.884, 9.118, 15.774], [1.494, 10.095, 19.398], [2.012, 6.009, 12.61], [9.862, 3.15, 14.859], [0.433, 7.869, 13.629], [1.35, 5.667, 15.42], [5.546, 7.757, 14.623], [1.433, 1.25, 18.068], [9.441, 4.408, 11.427], [4.192, 6.976, 15.714], [7.98, 1.514, 13.219], [7.949, 9.519, 16.378], [5.016, 1.467, 18.227], [6.803, 3.168, 15.647], [3.506, 9.092, 16.302], [9.874, 1.189, 14.057], [10.139, 2.503, 18.184], [9.39, 7.27, 15.748]]}, "structure_after_r2SCAN": {"cell_angstrom": [10.5, 10.5, 29.0], "elements": "O Si Si Si O O O Si O O O O O O O Si O O Si Si O O Si O O Si O O Si O Si O Si O Si O O O Si O O O O O Si Si O O O Si O O O O Si O O Si O O O O O Si O Si O Si Si Si O O O O O Hf O Hf O O Hf Hf Hf Hf Hf O O O Hf O O O O Hf O Hf O O O O O O O O O O O O O Hf O Hf Hf O Hf Hf O O O O Hf Hf O O O Hf O O Hf O Hf Hf Hf O O O Hf O O O O Hf O O O O O O O O O O Ga Eu Ga O O Eu Eu Eu Eu Eu O O", "tags": "11101010011010101100010010001110100001111110111101101010100001010011101011112111111121212122222122121222122212212221111121112221112222112212212111111111111111111111", "positions_angstrom": [[0.422, 7.168, 10.879], [7.325, 9.247, 10.346], [3.4, 5.968, 11.63], [6.634, 8.382, 7.403], [5.639, 1.399, 11.945], [3.826, 2.789, 8.718], [7.624, 0.317, 10.725], [9.465, 2.589, 8.171], [0.504, 2.255, 7.707], [6.698, 6.812, 13.617], [9.031, 5.568, 10.134], [0.215, 10.23, 7.664], [6.14, 8.734, 11.342], [9.564, 5.928, 5.983], [3.878, 10.109, 11.136], [0.152, 10.073, 6.029], [2.308, 0.881, 15.68], [7.683, 3.234, 11.003], [8.408, 1.641, 5.734], [4.251, 2.934, 7.178], [5.741, 6.997, 7.405], [4.244, 8.595, 13.213], [5.97, 5.375, 7.326], [7.142, 5.053, 6.262], [6.572, 5.686, 11.251], [5.689, 0.572, 5.996], [8.088, 7.968, 6.86], [10.138, 7.206, 8.294], [3.423, 1.764, 14.835], [3.128, 4.822, 10.508], [6.607, 4.368, 10.314], [8.391, 1.663, 7.369], [3.783, 3.349, 10.225], [6.766, 9.087, 8.845], [2.854, 0.858, 6.042], [1.548, 0.157, 5.37], [4.211, 0.313, 5.326], [1.285, 1.033, 9.871], [9.636, 7.065, 9.863], [6.692, 4.14, 13.371], [5.302, 3.532, 10.646], [9.899, 9.837, 14.97], [0.32, 3.207, 11.516], [4.683, 4.481, 6.879], [0.59, 6.752, 12.431], [4.536, 8.708, 11.635], [2.953, 5.124, 17.008], [9.458, 2.107, 9.701], [3.076, 2.492, 6.117], [7.223, 1.584, 11.713], [8.628, 8.261, 10.358], [6.43, 4.784, 8.762], [9.97, 5.605, 12.869], [9.149, 4.119, 7.774], [6.171, 5.515, 12.832], [2.651, 0.53, 7.652], [3.875, 7.359, 10.952], [9.586, 7.378, 6.76], [9.504, 0.503, 5.335], [8.792, 3.213, 5.335], [6.974, 1.133, 5.145], [3.229, 2.216, 11.225], [6.045, 9.573, 6.49], [4.071, 1.02, 11.933], [5.433, 1.809, 7.033], [8.686, 4.574, 6.28], [10.355, 0.693, 11.977], [0.077, 8.368, 14.976], [0.134, 1.72, 10.811], [1.196, 0.878, 8.286], [1.361, 8.303, 15.976], [10.424, 8.464, 5.863], [8.428, 2.664, 19.874], [3.105, 2.615, 17.917], [1.366, 2.69, 19.884], [8.48, 6.345, 17.585], [10.212, 1.365, 21.69], [3.042, 3.932, 19.362], [5.009, 8.139, 19.808], [3.799, 10.163, 17.929], [3.109, 8.88, 19.353], [10.254, 4.017, 19.297], [10.339, 8.952, 19.38], [6.778, 8.92, 19.334], [6.712, 5.144, 23.078], [1.494, 7.787, 19.912], [4.964, 9.096, 23.443], [5.02, 2.736, 19.858], [4.964, 7.728, 21.973], [2.88, 3.245, 14.481], [3.208, 3.893, 21.493], [6.712, 6.612, 21.684], [10.216, 3.893, 21.496], [10.212, 5.142, 23.081], [3.21, 1.364, 21.687], [9.81, 5.186, 15.077], [4.96, 3.846, 23.443], [1.465, 9.092, 23.444], [6.58, 5.8, 18.088], [10.211, 6.612, 21.688], [6.82, 0.226, 18.586], [1.464, 3.846, 23.455], [1.462, 1.035, 23.505], [8.462, 1.039, 23.504], [3.196, 7.56, 17.796], [8.459, 6.29, 23.502], [6.719, 3.891, 21.495], [4.963, 1.037, 23.497], [8.01, 5.227, 15.958], [4.963, 2.478, 21.972], [6.72, 9.141, 21.49], [8.408, 1.581, 18.119], [1.462, 7.727, 21.97], [1.461, 6.289, 23.502], [8.463, 7.729, 21.97], [3.266, 5.107, 14.945], [6.834, 3.002, 17.788], [7.34, 8.116, 17.586], [4.868, 1.78, 15.584], [1.43, 5.174, 19.087], [10.212, 10.389, 23.076], [1.361, 6.429, 17.302], [9.519, 10.385, 18.19], [8.582, 5.163, 19.284], [3.214, 6.613, 21.688], [6.715, 10.392, 23.074], [10.214, 9.142, 21.489], [8.486, 8.116, 19.929], [6.612, 4.208, 19.386], [10.223, 7.518, 18.029], [1.462, 2.48, 21.979], [8.464, 2.482, 21.977], [3.212, 10.389, 23.074], [8.468, 3.847, 23.454], [5.082, 4.72, 15.851], [4.456, 5.508, 12.848], [3.211, 5.141, 23.079], [6.716, 1.363, 21.685], [8.068, 1.291, 16.134], [4.964, 6.289, 23.505], [8.466, 9.096, 23.446], [4.745, 6.071, 17.336], [3.212, 9.141, 21.488], [4.623, 5.142, 19.177], [3.537, 0.89, 13.45], [10.232, 5.165, 17.155], [5.781, 9.275, 15.457], [1.501, 10.152, 19.246], [2.085, 6.096, 12.576], [9.482, 3.372, 14.636], [0.496, 7.992, 13.442], [1.321, 5.741, 15.256], [5.472, 7.866, 14.355], [1.387, 1.278, 17.83], [9.439, 4.375, 11.449], [4.164, 7.039, 15.436], [7.927, 1.567, 13.136], [7.883, 9.588, 16.046], [5.018, 1.547, 17.855], [6.966, 3.248, 15.326], [3.436, 9.252, 15.906], [9.938, 1.348, 13.976], [10.109, 2.628, 17.838], [9.389, 7.355, 15.471]]}, "run_times": ["melt and quench of 2 cells with the learned potential PET-MAD, 64 runs (164 atoms): 2,820 to 4,438 s each on 4 vCPUs (AMD EPYC, Intel Xeon).", "r²SCAN relaxation in VASP, 128 runs (164 atoms): 998 to 4,667 s each on 16 vCPUs (AMD EPYC, Intel Xeon).", "HSE06 single point in VASP, 4 runs (164 atoms): 1,735 to 1,908 s each on 16 vCPUs (AMD EPYC, Intel Xeon)."]}